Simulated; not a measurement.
{"formula": "NaNd2IrO6", "space_group": "P2_1/c", "property": "orbital make-up of the electronic states", "method": {"name": "r²SCAN, with Löwdin's projections of the states", "program": "our DFT code", "known_error": "In our tests on 61 crystals, our DFT code and VASP agreed within 0.05 eV on a centre and 1 point on a share nine times in ten, but another choice of orbitals often changes a share by 10 to 60% of itself, and typically moves a centre by 0.1 eV, or by 0.3 for an early metal's d and 0.7 for a metal's p."}, "notes": ["Our DFT code projects the states on free atoms' orbitals, made orthogonal by Löwdin's method, and our own script averages over energy, so counts and shares are approximate.", "A shell's centre is the mean energy of the middle 80% of its filled states, over all its element's atoms, and its marks are the means around their 10% and 90% points. Its count includes its share of the bonds, so a formally empty shell has one too.", "What a shell has below the lowest energy that is counted, as in the 2s bands of N, O and F, is left out, so its count can be short.", "Energies are from the valence-band top, and states are counted down to −12 eV. A shell may have gaps between its marks, so its centre is a mean and needn't be a level. Weight in a distant band can pull a mark far out, and the centre too.", "The shares of the highest filled and the lowest empty state are means over any states that are degenerate with them. Those within 0.3 eV can differ, since a flatter band nearby can outweigh that state.", "The rest of the states lies in shells that aren't named, such as most elements' outer s, or in no orbital, as between the atoms. Most metals' empty p shells aren't projected on, so their neighbours' counts and shares take in part of that weight.", "The d shell of Nd is wide enough to take in part of the neighbours' states, so its weight in the filled states can be too high.", "These states are calculated without spin–orbit coupling, which would split Ir 5d.", "The remaining notes are on the crystal's structure and ground state.", "Nd is calculated as trivalent, with its 4f electrons held in the core, so their moment and levels are left out. Its PAW file is pslibrary's, regenerated with an added f projector that was set by agreement with VASP.", "r²SCAN can choose the wrong magnetic order, or give one to a crystal that really has none."], "caution": "The crystal's structure or ground state is in some doubt; see the notes after the results.", "values": {"filled_shells": {"Nd 5d": {"electrons_per_atom": 1.2, "centre_eV": -3.9, "lower_mark_eV": -6.2, "upper_mark_eV": -1.8}, "Ir 5d": {"electrons_per_atom": 6.3, "centre_eV": -4.56, "lower_mark_eV": -6.6, "upper_mark_eV": -0.4}, "O 2p": {"electrons_per_atom": 4.9, "centre_eV": -3.45, "lower_mark_eV": -6.1, "upper_mark_eV": -1.7}}, "shares_within_0.3_eV_of_the_valence_band_top_percent": {"Ir 5d": 52, "O 2p": 41, "Nd 5d": 4, "the rest": 3}, "shares_within_0.3_eV_of_the_conduction_band_bottom_percent": {"Ir 5d": 55, "O 2p": 38, "Nd 5d": 4, "the rest": 3}, "shares_of_the_highest_filled_state_percent": {"Ir 5d": 51, "O 2p": 42, "Nd 5d": 5, "the rest": 2}, "shares_of_the_lowest_empty_state_percent": {"Ir 5d": 55, "O 2p": 35, "Nd 5d": 7, "the rest": 3}}, "structure": {"cell": {"a": 5.498, "b": 5.908, "c": 9.518, "beta": 123.13}, "sites": [["Na", "2a", 0, 0, 0], ["Nd", "4e", 0.2245, 0.0736, 0.7441], ["Ir", "2d", 0.5, 0, 0.5], ["O", "4e", 0.1493, 0.1753, 0.4468], ["O", "4e", 0.279, 0.722, 0.438], ["O", "4e", 0.3776, 0.0452, 0.2629]], "relaxed_in": "r²SCAN", "starting_structure": "a measured one from the Crystallography Open Database"}, "ground_state": {"method": "r²SCAN", "program": "our DFT code", "energy_above_hull_meV_per_atom": 0, "magnetic_order_without_4f_moments": "antiferromagnetic"}, "notes_on_the_results": {"notes": ["The remaining notes are on the crystal's structure and ground state.", "Without a U, the gap in r²SCAN of a compound with moments on an open d shell can be several times too narrow.", "The ground state leaves out spin–orbit coupling, which is strong on Ir, and can change or remove the moments, and with them the order and any gap.", "By the formula's charges, its Ir has four 5d electrons, and in an octahedron spin–orbit coupling usually leaves such an ion with no moment (J = 0). So the real crystal may well have no moments on Ir, and no order of them. In our tests K₂OsBr₆ and Ba₂YIrO₆ kept their moments even with the coupling, though both are really non-magnetic (Warzanowski et al., doi:10.1103/PhysRevB.108.125120, 2023; and Hammerath et al., arXiv:1707.06027, 2017)."]}, "run_times": {"this_property": ["Our DFT code, r²SCAN single point with density of states (40 atoms, 72 k-points, 350-point k-mesh for the density of states, spin-polarised): 5.8 min on 16 vCPUs (AMD EPYC)."]}}